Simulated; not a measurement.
{"formula": "TaCoCuAl", "space_group": "F-43m", "property": "orbital make-up of the electronic states", "method": {"name": "r²SCAN, with Löwdin's projections of the states", "program": "our DFT code", "known_error": "In our tests on 61 crystals, our DFT code and VASP agreed within 0.05 eV on a centre and 1 point on a share nine times in ten, but another choice of orbitals often changes a share by 10 to 60% of itself, and typically moves a centre by 0.1 eV, or by 0.3 for an early metal's d and 0.7 for a metal's p."}, "notes": ["Our DFT code projects the states on free atoms' orbitals, made orthogonal by Löwdin's method, and our own script averages over energy, so counts and shares are approximate.", "A shell's centre is the mean energy of the middle 80% of its filled states, over all its element's atoms, and its marks are the means around their 10% and 90% points. Its count includes its share of the bonds, so a formally empty shell has one too.", "Energies are from the Fermi level, and states are counted down to −12 eV, or −17 for Ta 5d and Al 3p. A shell may have gaps between its marks, so its centre is a mean and needn't be a level. Weight in a distant band can pull a mark far out, and the centre too.", "Densities of states are of both spins, and are converged to about 5%, except beside narrow peaks and in dips. Those at the Fermi level are averaged over about 0.1 eV, so beside a steep edge they take in its tail.", "The rest of the states lies in shells that aren't named, such as most elements' outer s, or in no orbital, as between the atoms. Most metals' empty p shells aren't projected on, so their neighbours' counts and shares take in part of that weight.", "These states are calculated without spin–orbit coupling, which would split Ta 5d.", "The remaining notes are on the crystal's structure and ground state.", "r²SCAN puts the magnetic metals Cr, Fe and Co too low in energy beside many of their compounds, so one that has been made can seem unstable, most of all where that element is among its competing phases.", "The ground state's two gaps alone don't show whether spin–orbit coupling has inverted the bands."], "caution": "The crystal's structure or ground state is in some doubt; see the notes after the results.", "structure": {"cell": {"a": 5.969}, "sites": [["Ta", "4a", 0, 0, 0], ["Co", "4c", 0.25, 0.25, 0.25], ["Cu", "4d", 0.75, 0.75, 0.75], ["Al", "4b", 0.5, 0.5, 0.5]], "relaxed_in": "r²SCAN", "starting_structure": "a calculated one from the Open Quantum Materials Database"}, "values": {"filled_shells": {"Ta 5d": {"electrons_per_atom": 4.2, "centre_eV": -3.06, "lower_mark_eV": -5.9, "upper_mark_eV": -0.6}, "Co 3d": {"electrons_per_atom": 7.9, "centre_eV": -2.21, "lower_mark_eV": -3.9, "upper_mark_eV": -0.9}, "Cu 3d": {"electrons_per_atom": 9.7, "centre_eV": -3.98, "lower_mark_eV": -4.9, "upper_mark_eV": -2.2}, "Al 3p": {"electrons_per_atom": 2.7, "centre_eV": -3.82, "lower_mark_eV": -6.9, "upper_mark_eV": -1.0}}, "states_at_the_fermi_level_per_eV_per_atom": 0.054, "mean_states_per_eV_per_atom_in_ranges_from_the_fermi_level": {"−1.5 to 0 eV": 0.63, "−0.3 to 0 eV": 0.44, "0 to 0.3 eV": null, "0 to 1.5 eV": 0.52}, "shares_at_the_fermi_level_percent": {"Co 3d": 44, "Ta 5d": 28, "Al 3p": 10, "Cu 3d": 8, "the rest": 9}, "states_at_the_fermi_level_per_eV_per_atom_of_its_element": {"Ta 5d": 0.061, "Co 3d": 0.095, "Cu 3d": 0.016, "Al 3p": 0.022}}, "ground_state": {"method": "r²SCAN", "program": "our DFT code", "energy_above_hull_meV_per_atom": 120, "magnetic_order": "antiferromagnetic"}, "notes_on_the_results": {"notes": ["No mean is given from 0 to 0.3 eV, since so many states lie near the range's far end that the table's steps of 0.05 eV, with a slight error in the Fermi level, could change it by over a tenth.", "Within 1.5 eV of the Fermi level the density of states, per eV and atom and averaged over about 0.1 eV, is highest (1.27) at the upper end of that range. Within 1.5 eV of the Fermi level it is lowest (0.041) at +0.05 eV.", "The remaining notes are on the crystal's structure and ground state.", "Only some starts reach its moments, and DFT often gives such a metal moments that the real one lacks, so this one's may not be real."]}, "run_times": {"this_property": ["Our DFT code, r²SCAN single point with density of states (8 atoms, 10×10×10 k-mesh, 18×18×18 k-mesh for the density of states, spin-polarised): 76 s on 16 vCPUs (AMD EPYC)."]}}